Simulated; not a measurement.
{"formula": "RhGa", "space_group": "Pm-3m", "property": "relaxed structure and ground state", "method": {"name": "PBEsol", "program": "dft", "in_general": "The crystal is relaxed with density functional theory in a plane-wave PAW code, using PBEsol, a GGA functional, with spin. DFT starts from a learned potential's guess (PET-MAD or PET-OMat) where that lies near the starting structure, and from the starting structure too where the guess goes far. A few collinear magnetic orders are tried wherever a moment survives, and the relaxation keeps the starting symmetry unless such an order lowers it. All this is at 0 K, for perfectly ordered crystals, without zero-point energy, spin–orbit coupling, a Hubbard U or long-range dispersion forces."}, "structure": {"cell": {"a": 2.994}, "sites": [["Rh", "1a", 0, 0, 0], ["Ga", "1b", 0.5, 0.5, 0.5]], "relaxed_in": "PBEsol", "starting_structure": "a measured one from the Crystallography Open Database", "before_relaxation": {"space_group": "Pm-3m", "cell": {"a": 3.003}, "sites": [["Rh", "1a", 0, 0, 0], ["Ga", "1b", 0.5, 0.5, 0.5]]}}, "values": {"volume_Å3_per_atom": 13.43, "density_g_per_cm3": 10.68, "formation_energy_eV_per_atom": -0.709, "band_gap_eV": 0.0, "magnetic_order": "none"}, "measured": ["Measured at an unlisted temperature: a = 3.003 Å (Schulz et al., Journal of Phase Equilibria, 1991; COD 1540930). The relaxed volume is 0.9% smaller."], "notes_on_the_results": {"notes": ["Relaxed RhGa: space group Pm-3m, 2 atoms in the primitive cell, 13.43 Å³ per atom, 10.68 g/cm³", "Neighbours: Rh has 8 Ga at 2.59 Å and 6 Rh at 2.99 Å. Ga has 8 Rh at 2.59 Å and 6 Ga at 2.99 Å.", "Formation energy: −0.709 eV per atom, from fcc Rh (space group Fm-3m) and α-Ga (space group Cmce).", "Magnetism: no moments. No lower state came from starting with parallel spins.", "Band gap (PBEsol): none, so it is a metal. The density of states at the Fermi level, averaged over about 0.1 eV, is 0.32 per eV per atom."]}, "run_times": {"this_calculation": ["PBEsol single point, 4 runs (2 atoms): from 2 s (2,048 k-points, light settings) to 5 s (2,048 k-points, spin-polarised, light settings) on 4 vCPUs, summing to 14 s.", "PBEsol relaxation, 2 runs (2 atoms): 5 s (3,456 k-points, 5 steps) and 5 s (8,788 k-points, 4 steps) on 4 vCPUs (AMD EPYC).", "PBEsol single point with band energies (2 atoms, 1,458 k-points, bands at 288 k-points): 5 s on 4 vCPUs (Intel Xeon).", "Together these used 1.9 vCPU-minutes."]}}